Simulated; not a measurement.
{"series": "addition to dangling bonds, as the cover of the other sites changes (reaction: SiCl₂(g) → SiCl₂*; crystal: Si; face: (001)-2×1 with rebonded SB steps; at two neighbouring rebonded atoms at a step's foot (bare Si and bare Si))", "what_changes": "the cover of the other sites", "about": "These values are gathered from the members' own records, and the series may have further members that aren't given here. A pair of members is compared in the methods that have both. The methods disagree on it if two put it in opposite orders, each by more than any stated margin, and it's otherwise too close to tell if one is within that margin. Signs are counted likewise. A percentage is null where the mean size is within the margin. Agreement between methods doesn't show that they're right.", "quantities": [{"quantity": "the reaction energy, in eV", "methods_and_checks": ["Plane-wave PAW DFT on slabs in the DFT code, with no zero-point terms. A learned potential proposed the structures, r²SCAN+rVV10 converged them, and any other method is a single point on those. This sort of step missed our check against measurements. Against the measured activation energy of acetylene's sticking on Si(001), with zero-point terms added and the lowest of our mechanisms, r²SCAN+rVV10 was 0.50 eV too low (311% of its size). On the same structures the error was 0.48 eV (302%) in HSE06-D3(BJ), 0.41 eV (255%) in rev-vdW-DF2, 0.01 eV (6%) in RPBE. An apparent activation energy of sticking is only a rough measure of the saddle's energy from the gas. RPBE has no dispersion term, so can put a state that dispersion binds, as it does a large adsorbed molecule, far too high. The methods' agreement is therefore also counted without it."], "members": [{"member": "H", "r²SCAN+rVV10": -3.27, "HSE06-D3(BJ)": -3.4, "rev-vdW-DF2": -3.06, "RPBE": -2.46, "ωB97M-V": -3.25}, {"member": "none", "note": "Its own record lists a doubt.", "r²SCAN+rVV10": -3.21, "HSE06-D3(BJ)": -3.26, "rev-vdW-DF2": -2.72, "RPBE": -2.15}], "agreement": {"margin": 0.03, "all methods but RPBE": {"on_each_member's_sign": {"agree": 2, "disagree": 0}, "on_each_pair's_order": {"agree": 1, "disagree": 0}}, "all methods": {"on_each_member's_sign": {"agree": 2, "disagree": 0}, "on_each_pair's_order": {"agree": 1, "disagree": 0}}, "HSE06-D3(BJ) against r²SCAN+rVV10": {"on_each_member's_sign": {"agree": 2, "disagree": 0}, "on_each_pair's_order": {"agree": 1, "disagree": 0}, "mean_difference": -0.09, "mean_absolute_difference_as_percent_of_the_mean_size": 2.8, "mean_absolute_difference_in_changes_between_members_as_percent_of_their_mean_size": 133.3}, "rev-vdW-DF2 against r²SCAN+rVV10": {"on_each_member's_sign": {"agree": 2, "disagree": 0}, "on_each_pair's_order": {"agree": 1, "disagree": 0}, "mean_difference": 0.35, "mean_absolute_difference_as_percent_of_the_mean_size": 10.8, "mean_absolute_difference_in_changes_between_members_as_percent_of_their_mean_size": 466.7}, "RPBE against r²SCAN+rVV10": {"on_each_member's_sign": {"agree": 2, "disagree": 0}, "on_each_pair's_order": {"agree": 1, "disagree": 0}, "mean_difference": 0.935, "mean_absolute_difference_as_percent_of_the_mean_size": 28.9, "mean_absolute_difference_in_changes_between_members_as_percent_of_their_mean_size": 416.7}}}]}